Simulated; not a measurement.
{"formula": "Ti5Al2C3", "space_group": "R-3m", "property": "thermal expansion", "method": {"name": "the quasi-harmonic approximation to first order (Grüneisen's relation), by finite displacements in r²SCAN", "program": "The DFT code for the forces and stresses, with our own scripts for the phonons and their sums", "known_error": "In our test of r²SCAN on 24 metals, mostly elements, the mean coefficient near 300 K was typically 10% from the measured one, and nine in ten were within 27%, while along an axis r²SCAN and PBEsol differed by up to 7 × 10⁻⁶/K in seven metals, and by 17 in a layered one."}, "notes": ["The phonons are frozen waves at 2 special wavevectors, in supercells of up to 40 atoms, with the crystal pulled and pushed by up to 0.8%.", "The modes and the stiffness are kept as at 0 K, so above 300 K a real crystal's coefficient usually rises further than these do.", "The full quasi-harmonic approximation, which lets the crystal soften as it swells and here, as a simplification, takes each frequency as a straight line in the strain, is no surer than the first order.", "In our test, a finer set of wavevectors typically moved the Grüneisen parameter of a group of modes by under 0.1, but by up to 0.4, and its mean frequency by up to 6%.", "The listed modes are at the volume of 0 K, and their Grüneisen parameters are for pressure from all sides. A single mode's is less sure than a group's, above all at a low frequency.", "In a metal the axes are much less sure than their mean.", "Left out are defects, melting and other changes of phase, and any anharmonicity beyond the modes' shift with strain.", "A mean coefficient is over the directions, and at one temperature unless a range is named. The bulk moduli are Reuss's bound. Those at 0 and 300 K are the static lattice's at those temperatures' volumes, so they have only the softening that comes from swelling. The modes are grouped by frequency, and their Grüneisen parameters are weighted by heat capacity. Those, the thermal pressures and any compliances are at the volume of 0 K with zero-point motion, and the mean coefficient is the thermal pressure over three times the modulus there.", "Wavevectors q are in the reciprocal axes of the conventional cell."], "structure": {"cell": {"a": 3.064, "c": 48.534}, "sites": [["Ti", "3a", 0, 0, 0], ["Ti", "6c", 0, 0, 0.1903], ["Ti", "6c", 0, 0, 0.2845], ["Al", "6c", 0, 0, 0.0961], ["C", "3b", 0, 0, 0.5], ["C", "6c", 0, 0, 0.36]], "relaxed_in": "r²SCAN", "starting_structure": "a calculated one from the Materials Project"}, "values": {"mean_linear_expansion_at_300_K_1e-6_per_K": 6.6, "expansion_by_axis_at_300_K_1e-6_per_K": {"a": 6.8, "b": 6.8, "c": 6.2}, "thermal_pressure_by_axis_at_300_K_MPa_per_K": {"a": 3.2, "b": 3.2, "c": 2.7}, "compliances_at_0_K_per_TPa": {"S11 + S12": 2.56, "S13": -0.55, "S33": 3.58}, "mean_linear_expansion_by_temperature_1e-6_per_K": {"100 K": 2.4, "200 K": 5.2, "300 K": 6.6, "400 K": 7.3, "500 K": 7.7, "700 K": 8.0, "1000 K": 8.3, "1300 K": 8.4}, "mean_linear_expansion_from_300_to_1000_K_1e-6_per_K": 7.8, "fully_quasi_harmonic_expansion_at_300_K_1e-6_per_K": 6.7, "mean_gruneisen_parameter_at_300_K": 1.27, "mean_frequency_by_third_of_the_modes_cm-1": {"lowest": 204, "middle": 309, "highest": 600}, "gruneisen_parameter_by_third_of_the_modes": {"lowest": 1.4, "middle": 1.3, "highest": 1.1}, "part_of_mean_expansion_by_third_of_the_modes_1e-6_per_K": {"lowest": 2.8, "middle": 2.5, "highest": 1.2}, "thermal_pressure_at_300_K_MPa_per_K": 3.0, "zero_point_swelling_percent_of_volume": 0.63, "volume_at_300_K_Å3_per_atom": 13.27, "density_at_300_K_g_per_cm3": 4.12, "static_bulk_modulus_GPa": 158, "bulk_modulus_at_0_K_GPa": 154, "bulk_modulus_at_300_K_GPa": 153, "heat_capacity_at_constant_pressure_at_300_K_J_per_K_mol_atoms": 19.3, "specific_heat_at_300_K_J_per_g_K": 0.587, "electrons_part_of_heat_capacity_J_per_K_mol_atoms": 0.2, "calculated_wavevectors": [{"at": "q = (0, 1/4, 1/2)", "percent_of_zone": 50.0, "modes_as_cm-1_and_gruneisen_parameter": [[140, 0.7], [141, 1.1], [153, 1.6], [163, 1.2], [185, 1.44], [186, 1.14], [201, 1.66], [214, 1.42], [225, 1.79], [230, 1.3], [238, 1.21], [261, 1.07], [274, 1.14], [278, 1.39], [291, 1.39], [291, 1.13], [300, 1.5], [324, 1.72], [342, 1.41], [367, 1.36], [387, 1.18], [564, 1.06], [585, 1.0], [615, 1.01], [618, 0.99], [629, 1.02], [637, 0.99], [642, 0.97], [643, 1.03], [664, 0.96]]}, {"at": "q = (1/4, 1/4, 0)", "percent_of_zone": 50.0, "modes_as_cm-1_and_gruneisen_parameter": [[162, 1.0], [174, 1.41], [201, 1.85], [203, 1.83], [244, 1.11], [252, 1.21], [252, 1.38], [261, 1.45], [265, 1.31], [269, 1.44], [274, 1.48], [290, 1.18], [300, 1.31], [303, 1.37], [310, 0.99], [326, 0.99], [326, 1.82], [337, 1.65], [350, 1.12], [361, 1.31], [367, 1.0], [566, 1.06], [571, 1.08], [586, 1.02], [629, 1.03], [641, 0.98], [653, 0.97], [661, 0.96], [666, 1.03], [681, 0.99]]}]}, "ground_state": {"method": "r²SCAN", "program": "dft", "energy_above_hull_meV_per_atom": 0, "magnetic_order": "none"}, "notes_on_the_results": {"notes": ["The wavevectors were chosen by the learned potentials PET-OMAD and PET-MAD, which give 7.4 and 6.1 × 10⁻⁶/K for the mean coefficient, on structures that the potentials relaxed and DFT didn't. In our tests such a set typically missed a denser one's mean coefficient by 1%, and one time in ten by 4%, and an axis by three times as much.", "No mode at these wavevectors has a negative Grüneisen parameter.", "In DFT the crystal has no imaginary mode at the wavevectors that were calculated for these numbers, near the volume that zero-point motion gives it. The electrons are smeared by 0.25 eV, which can hide an instability that comes from states near the Fermi level. The crystal is stable throughout the zone in the learned potentials PET-OMAD, PET-MAD and PET-OMat, on structures that the potentials relaxed and DFT didn't.", "A separate calculation of its harmonic spectrum, by frozen waves, found no imaginary mode at its own wavevectors."]}, "run_times": {"this_property": ["The learned potential PET-OMAD, relaxation, and quasi-harmonic phonons in supercells (10-atom unit cell): 3.0 min on 4 vCPUs (Intel Xeon).", "The learned potential PET-MAD, relaxation, and quasi-harmonic phonons in supercells (10-atom unit cell): 3.5 min on 4 vCPUs (Intel Xeon).", "The learned potential PET-OMat, relaxation, and quasi-harmonic phonons in supercells (10-atom unit cell): 3.0 min on 4 vCPUs (Intel Xeon).", "r²SCAN single point, 18 runs (10 atoms, 484 k-points): 14 to 22 s each on 4 vCPUs (AMD EPYC), summing to 5.3 min.", "r²SCAN single point, 72 runs (40 atoms): from 36 s to 2.1 min (both of those: 54 k-points) on 16 vCPUs, summing to 65 min.", "Together these used 18 vCPU-hours."]}}